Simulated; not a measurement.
{"material": "amorphous In₁₁Se₈₉", "nominal_atomic_percent": {"In": 11.0, "Se": 89.0}, "how_its_cells_were_made": "A learned potential (a NEP) cooled 6 melts of about 100 atoms (starting temperature 1200 K) at 0.7 K/ps, under 0.3 GPa, and another, PET-MAD, annealed them. VASP, in r²SCAN+rVV10 without spin, then relaxed each glass's atoms and volume at 0 K. The melts were cooled under a load, which was chosen to bring six trial glasses near their measured densities. So fast a quench leaves more disorder than a real glass has, and the composition may really crystallise or unmix.", "cell": "Number 2 of 6. One cell's values scatter about the glass's.", "atoms_in_the_cell": {"In": 10, "Se": 88}, "structure": {"method": "A learned potential's quench, last relaxed in r²SCAN+rVV10 by our DFT code.", "cubic_cell_side_angstrom": 14.304, "positions_angstrom": {"In": [[1.82, 8.56, 9.46], [3.28, 2.06, 6.04], [1.21, 10.77, 12.52], [6.41, 4.02, 6.19], [3.03, 4.92, 8.29], [2.09, 10.6, 5.18], [13.95, 10.37, 1.75], [2.51, 12.28, 8.95], [5.93, 1.18, 8.79], [3.06, 11.35, 1.68]], "Se": [[10.84, 3.25, 7.15], [9.87, 9.81, 6.93], [3.48, 13.19, 14.14], [6.45, 0.89, 1.07], [8.47, 11.53, 2.88], [5.66, 14.12, 2.95], [13.71, 0.45, 7.17], [9.34, 1.84, 6.06], [6.57, 3.78, 13.06], [13.75, 9.41, 11.05], [11.84, 1.22, 1.15], [6.73, 13.21, 14.04], [1.34, 14.15, 0.01], [7.56, 14.23, 12.04], [7.02, 4.63, 8.65], [8.79, 8.17, 4.17], [2.27, 6.89, 12.36], [1.27, 3.72, 14.02], [6.55, 9.57, 13.13], [12.93, 1.61, 12.08], [14.01, 12.59, 13.72], [12.12, 9.56, 14.3], [12.75, 11.22, 9.83], [6.93, 4.57, 0.99], [12.03, 2.91, 13.87], [7.41, 10.84, 11.41], [9.67, 5.83, 9.91], [3.92, 4.72, 5.8], [1.65, 8.3, 3.96], [12.6, 2.81, 4.19], [1.05, 10.39, 7.63], [9.73, 10.62, 12.28], [8.42, 7.92, 9.82], [9.28, 1.22, 12.97], [2.42, 1.58, 3.63], [10.33, 6.06, 1.67], [11.47, 6.25, 13.06], [1.83, 9.41, 0.4], [13.02, 5.07, 3.89], [13.25, 7.52, 13.83], [11.7, 13.68, 7.58], [11.27, 12.17, 11.48], [6.21, 7.62, 5.8], [11.55, 2.27, 10.34], [1.69, 4.63, 11.93], [5.84, 1.41, 6.19], [9.99, 12.26, 1.32], [5.21, 13.01, 9.39], [13.63, 8.53, 3.58], [3.38, 2.72, 0.37], [1.9, 2.49, 8.21], [0.71, 13.58, 10.47], [5.21, 3.59, 9.72], [4.63, 8.7, 7.12], [8.51, 0.76, 9.19], [7.61, 13.37, 4.09], [3.2, 10.43, 10.86], [10.4, 8.29, 2.43], [4.11, 12.17, 5.65], [12.93, 3.93, 9.37], [3.6, 3.37, 2.57], [10.14, 9.36, 9.21], [6.71, 12.15, 7.68], [2.53, 13.64, 6.63], [10.65, 13.35, 5.52], [13.75, 1.63, 2.51], [13.35, 2.87, 7.22], [8.61, 12.68, 8.95], [4.3, 6.81, 13.59], [12.11, 12.43, 2.59], [5.11, 10.61, 3.06], [0.87, 5.08, 4.97], [0.71, 6.24, 8.78], [1.96, 0.99, 11.48], [8.12, 4.77, 4.4], [4.28, 7.29, 9.02], [1.11, 12.15, 3.26], [9.98, 7.58, 6.08], [8.65, 3.37, 12.19], [11.67, 11.36, 4.63], [4.15, 0.53, 11.62], [5.83, 8.52, 2.27], [8.84, 2.61, 3.87], [1.07, 7.03, 6.2], [8.29, 6.4, 0.46], [6.22, 7.27, 12.38], [4.96, 7.01, 3.85], [11.77, 6.45, 10.66]]}}, "density": {"method": "The volume that VASP's r²SCAN+rVV10 gave after the learned potential's quench.", "known_error": "It was about 4% under the measured density in 32 chalcogenide glasses and films.", "g_per_cm3": 4.59}, "thermal_conductivity": {"method": "Calculated by the harmonic theory of Allen and Feldman, in r²SCAN+rVV10 without spin, by our plane-wave PAW DFT code. That relaxed the cell's atoms again at its volume, to 0.003 eV/Å, and found its force constants by perturbation theory, at 300 eV and Γ. They were interpolated to 4×4×4 wavevectors. The long-ranged forces of the Born charges are left out in this cell, where the filled and empty levels at that k-point, which may be a defect's, lie within 0.5 eV, and the levels there are smeared by 0.05 eV. A mode's diffusivity sums its couplings to the others by the heat flux, and we gave that sum's delta function a Gaussian's standard deviation of 0.35 meV, which is four spacings of the lower half of the modes. The modes have Bose–Einstein statistics, and the structure is frozen at every temperature. Anharmonicity, the long free paths of sound waves, any electrons' heat and a film's interfaces are left out.", "known_error": "It usually reads low, and it failed its check on changes. For about 35 chalcogenide glasses and films at room temperature, it gave a median of about 0.75 of the measured value, and 0.6 to 1.15 for eight in ten. Most bulk selenides read about 0.7, as did Ge₂Sb₂Te₅, the best-measured film, while one laboratory's films and two Te-rich glasses mostly read high. It followed the changes among bulk Ge–Ga–Se glasses, but among like tellurides it did worse than assuming none. Other temperatures are unchecked, and many such glasses soften or crystallise below 600 K.", "at_300_k_w_per_m_k": 0.159, "along_x_y_and_z_at_300_k_w_per_m_k": [0.142, 0.151, 0.183], "by_temperature_w_per_m_k": {"100 K": 0.147, "150 K": 0.154, "200 K": 0.156, "250 K": 0.158, "300 K": 0.159, "400 K": 0.159, "500 K": 0.16, "600 K": 0.16}}, "run_times": ["r²SCAN+rVV10 relaxation, perturbation theory and Allen–Feldman sums in our DFT code (98 atoms): 1,071 s on 16 vCPUs (AMD EPYC)."]}